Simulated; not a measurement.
{"formula": "Ag3SbBr2Cl6", "space_group": "C2/m", "property": "effective masses", "method": {"name": "r²SCAN+rVV10 without spin–orbit coupling or phonons, as the bare bands' conductivity masses, averaged over each edge's carriers at 300 K", "program": "The DFT code and BoltzTraP2 26.3.1"}, "notes": ["A carrier's mass is the harmonic mean over directions.", "The distance to the next band is the least at one k-point, among the states within 0.1 eV of the edge.", "Coordinates of k are in the reciprocal axes of the conventional cell.", "The remaining notes are on the crystal's structure and ground state.", "r²SCAN+rVV10 puts Cu's and Ag's filled d levels too high, so such a compound's gap is typically 1 to 2 eV too narrow, and can close."], "caution": "Some of these results are doubtful; see the notes after them.", "structure": {"cell": {"a": 13.809, "b": 7.628, "c": 5.827, "beta": 94.67}, "sites": [["Ag", "2a", 0, 0, 0], ["Ag", "4f", 0.25, 0.25, 0.5], ["Sb", "2d", 0, 0.5, 0.5], ["Br", "4i", 0.178, 0, 0.2005], ["Cl", "4i", 0.3648, 0, 0.744], ["Cl", "8j", 0.0773, 0.2717, 0.7401]], "relaxed_in": "r²SCAN+rVV10", "starting_structure": "a calculated one from the Alexandria database"}, "values": {"electron_mass_mₑ": 2.0, "electron_masses_by_direction_mₑ": {"along b": 1.3, "at 15° from the normal to the ab plane": 1.8, "at 15° from a": 7.0}, "electron_density_of_states_mass_mₑ": 2.0, "effective_density_of_conduction_states_at_300_K_per_cm3": 7e+19, "conduction_bottom_at": "zone-boundary point k = (1, 0, −0.5)", "distance_to_the_next_conduction_band_eV": 2.78, "hole_mass_mₑ": 1.5, "hole_masses_by_direction_mₑ": {"along b": 1.1, "at 16° from the normal to the bc plane": 1.2, "at 16° from c": 4.9}, "hole_density_of_states_mass_mₑ": 3.5, "effective_density_of_valence_states_at_300_K_per_cm3": 1.7e+20, "valence_top_at": "zone-boundary point k = (0.5, 0.5, 0)", "distance_to_the_next_valence_band_eV": 0.06}, "ground_state": {"method": "r²SCAN+rVV10", "program": "dft", "energy_above_hull_meV_per_atom": 43, "magnetic_order": "none"}, "notes_on_the_results": {"notes": ["The gap of these bands, 0.42 eV, is well under HSE06's with spin–orbit coupling, 1.13, so their edges may be other states than the real ones, or have other shapes.", "The remaining notes are on the crystal's structure and ground state.", "The crystal's relaxation moved far from the starting structure."], "on_the_method": {"known_error": "These bands' gap is far from HSE06's, which our tests don't cover, and a light band's mass can then be off by a factor of two or more."}}, "run_times": {"this_property": ["r²SCAN+rVV10 single point with band energies, 5 runs (12 atoms, 80 k-points): from 6 s (bands at 55 k-points) to 24 s (bands at 320 k-points) on 16 vCPUs, summing to 69 s.", "BoltzTraP2, band interpolation and Boltzmann transport (12 atoms, 4 bands, 560 irreducible k-points): 6 s on 4 vCPUs (AMD EPYC).", "Together these used 19 vCPU-minutes."]}}